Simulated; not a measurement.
{"formula": "Ba6SnNb4O18", "space_group": "R-3m", "property": "point defect", "of": {"defect": "La on Ba's site", "site": ["Ba", "6c", 0, 0, 0.086]}, "method": {"name": "r²SCAN supercell at one k-point, searched from several starting structures in PBEsol, relaxed in VASP, given its energies by single points in our DFT code, corrected for its size, and set against HSE06's band edges", "program": "VASP 6.6.1 for the supercells' structures, with our DFT code for their energies, our DFT code for the band edges and the permittivity, and pydefect 0.10.1 for the correction", "known_error": "Twenty donors' levels were 0.15 eV from measured ones on average, but the seven deeper than 0.1 eV were 0.4 off and the worst 1.4; formation energies were 0.5 eV off for Schottky and Frenkel pairs, nearly all in halides, and a like calculation of neutral oxygen vacancies was 0.8 eV off. All those tests but the oxygen vacancies' had VASP's energies for the supercells, and not our DFT code's. The cells weren't relaxed again in our DFT code, which would usually change the energies only slightly. A capture's relaxation and emission peak are more sensitive to that."}, "notes": ["Charges from +1 to −1 were calculated, in a supercell of 87 atoms whose images lie 10.1 Å apart. There, at one mean-value k-point, away from Γ, VASP relaxed twelve defect structures with PBEsol, and then, with r²SCAN, the best at each charge that the defect held. A relaxation stops, often at its first step in the second functional, once it is predicted to gain under 4 meV more in the first or 8 meV in the second, and that gain is counted. One that runs out of steps may have up to 50 meV left. The size correction (after Kumagai and Oba) uses a static permittivity of 20 to 37 by axis. Of three sites it is on the one that is lowest at a charge of +1, by 0.24 and 0.41 eV in PBEsol. Its other charges were started only there, and on another site its levels may differ.", "Only the nearest neighbours are listed, so longer bonds may be left out. In such a compound of Nb, HSE06's gap may be too wide as well as too narrow, and the levels' depths err with it. The edges' error also passes into the formation energies of charged states, and of those with a shallow or localised carrier.", "The remaining notes are on the crystal's structure and ground state.", "In a wide-gap oxide of Ti, V, Nb, Ta, Mo or W, the gap in r²SCAN is typically 0 to 15% below the measured edge of absorption, by our tests."], "caution": "Some of these results are doubtful; see the notes after them.", "structure": {"cell": {"a": 5.816, "c": 42.607}, "sites": [["Ba", "6c", 0, 0, 0.086], ["Ba", "6c", 0, 0, 0.1864], ["Ba", "6c", 0, 0, 0.3614], ["Sn", "3a", 0, 0, 0], ["Nb", "6c", 0, 0, 0.2762], ["Nb", "6c", 0, 0, 0.4492], ["O", "18h", 0.1635, 0.8365, 0.6944], ["O", "18h", 0.1636, 0.8364, 0.2521], ["O", "18h", 0.1634, 0.8366, 0.5313]], "relaxed_in": "r²SCAN", "starting_structure": "a calculated one from the Materials Cloud three-dimensional crystals database, as copied in the data set Massive Atomic Diversity"}, "values": {"host_band_gap_eV": 4.76, "stable_charges": [1, 0], "further_charges_may_be_stable": true, "transition_levels": [{"charges": "+1/0", "above_valence_band_eV": 4.09, "below_conduction_band_eV": 0.67, "kind": "electron localised at the defect"}], "formation_energy_with_fermi_level_at_valence_band_top_eV": {"+1": -2.91, "0": 1.19}, "formation_energy_with_fermi_level_in_mid_gap_eV": -0.53, "growth_for_these_energies": {"favours_the_defect": "most", "chemical_potentials_from_elements_at_0_K_eV": {"La": -4.71, "Ba": -3.22}, "in_equilibrium_with": ["elemental Sn", "solid Ba₅Nb₄O₁₅ from the Materials Project", "solid La₃NbO₇ from the Materials Project", "solid La₂Sn₂O₇ from the Materials Project"]}, "unpaired_electrons": {"+1": 0, "0": 1}, "capture_of_a_carrier": {"charge_before": 0, "captures": "hole", "zero_phonon_line_eV": 4.09, "relaxation_energy_eV": 0.84, "mean_phonon_energy_meV": 79, "huang_rhys_factor": 10.5, "classical_barrier_to_nonradiative_capture_eV": 3.17, "emission_peak_if_radiative_eV": 3.26, "emission_width_at_300_K_eV": 0.64}}, "ground_state": {"method": "r²SCAN", "program": "our DFT code", "energy_above_hull_meV_per_atom": 0, "magnetic_order": "none"}, "notes_on_the_results": {"notes": ["Aligned by the mean electrostatic potential, HSE06's valence-band top lies 0.74 eV below r²SCAN's, and its conduction-band bottom 0.31 eV above r²SCAN's, whose gap is 3.72 eV with the supercell's settings. These values leave out spin–orbit coupling, which narrows the ground state's gap by 0.02 eV. Unless it is said below, a deep level stays put while those edges move, so its depth changes by that edge's shift.", "The formation energies and levels are from single points in our DFT code with r²SCAN, at the same k-point, on the structures that VASP relaxed: the perfect cell's and the defect's at charges of +1, 0 and −1, and also as the trapped electron distorts it. The elements' energies are our DFT code's too, as the chemical potentials are. The structures, the spins, the orbitals that decide which states count and the relaxation that follows a capture are VASP's. So are r²SCAN's own gap and band edges above, and the energy by which the perfect crystal traps a carrier, which therefore compares only roughly with the energies here.", "At the level (+1/0) the electron is localised on a single Nb (one with 6 O neighbours). Its energy is taken from the orbital that it fills, in the distorted cell with that orbital empty, since r²SCAN would spread it out, and moves with the conduction-band bottom from r²SCAN to HSE06. It isn't known whether the defect can turn negative, since no starting structure put a second electron into the first one's distortion.", "At a charge of +1, it has 12 O at 2.40 to 3.18 Å, where Ba had 12 O at 2.71 to 3.02 Å. At a charge of 0 the defect has the localised electron. 72% of its orbital is on one Nb. The Nb's 6 bonds to O, of 1.96 to 2.06 Å, lengthen by between 0.00 and 0.11 Å.", "At a charge of 0 the defect can capture a hole from the valence-band top, which frees 4.09 eV. The atoms then move, by 1.7 amu^½ Å in mass-weighted distance, and give 0.84 eV to phonons, so the emission peaks at 3.26 eV. Of that relaxation, 0.31 eV is the correction for the cell's size, mostly for the ions' polarisation beyond it. The motion and its forces are only those within the cell. By the forces that set off that motion, the phonons' mean energy is 79 meV, and so the Huang–Rhys factor is 11. That makes the band 0.61 eV wide at half its height in the cold, and 0.64 eV at 300 K. The two states' parabolas cross 3.2 eV up, which is the classical barrier to capture without light. Any error in HSE06's gap passes into these energies. Stiff modes rule the phonons' mean energy, so the Huang–Rhys factor is a lower bound. The hole is taken from its band's edge, though by this method it first traps itself in this crystal, by 0.61 eV, which would lower the zero-phonon line by as much. In our tests in GaN, this method's emission peaks were 0.15 to 0.9 eV too low.", "Where La has a partly filled d or f shell, its levels are less sure, since r²SCAN misplaces such a shell. At a charge of −1 the extra electrons spread widely from each of the search's usual starting structures that settled in PBEsol, whose conduction band lies too low. A DX centre isn't ruled out.", "By this method an electron also traps itself in the perfect crystal, by 0.57 eV, so no more than the rest of its depth binds it to the defect.", "O₂ is taken as no richer than at 1000 K and 1 bar, and all else is at 0 K. With the Fermi level less than 2.91 eV above the valence-band top its energy is below zero, so it would form until it had pushed the Fermi level back."]}, "run_times": {"this_property": ["Our DFT code, r²SCAN single point (29 atoms, 32 k-points): 14 s on 4 vCPUs (AMD EPYC).", "Our DFT code, HSE06 single point with band energies (29 atoms, 16 k-points, bands at 5 k-points): 3.0 min on 16 vCPUs (AMD EPYC).", "Our DFT code, r²SCAN single point with band energies (29 atoms, 50 k-points, bands at 4 k-points): 18 s on 4 vCPUs (AMD EPYC).", "Our DFT code, r²SCAN DFPT Γ-point phonons, permittivity and Born charges with their ground state (29 atoms, 32 k-points, further k-points of its own for the field's response): 1.8 min on 16 vCPUs (AMD EPYC).", "pydefect, finite-size charge corrections, 18 runs: 2 to 5 s each on 4 vCPUs (AMD EPYC), summing to 54 s.", "Our DFT code, r²SCAN single point, 5 runs (87 atoms, 1 k-point): from 66 s (charged cell) to 2.5 min (spin-polarised) on 4 vCPUs (Intel Xeon), summing to 8.0 min.", "Our DFT code, r²SCAN single point with band energies (29 atoms, 50 k-points, bands at 13 k-points): 47 s on 4 vCPUs (Intel Xeon).", "Its runs, timed or not, include those on the perfect crystal, and any on an element, but not those behind its hull of competing phases."]}}